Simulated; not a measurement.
{"formula": "Ba3Ag3Zn8", "space_group": "Immm", "property": "relaxed structure and formation energy", "method": {"name": "r²SCAN", "program": "dft", "known_error": "On alloys and other crystals with few anions or none in our tests, it missed measured formation enthalpies by 0.05 eV per atom and volumes by 1.5% on average. Its competing phases and elements may have used any of our builds. Put on one zero, their energies agreed within 0.13 meV per atom in nine of ten, but about one magnetic run in fifty ended in another state."}, "notes": ["The hull is built from a list of measured and predicted phases of these elements, in the same method. Most of those were relaxed by a learned potential and then loosely by DFT, which in a few left the potential's cell as it was.", "In our tests the cohesive energies of 22 transition metals missed by 0.4 eV per atom on average, and a compound carries its elements' errors in proportion.", "The states at the Fermi level are averaged over about 0.1 eV.", "A label such as Ba1 counts that element's sites, in the structure's order.", "The formation energy is relative to bcc Ba, fcc Ag and hcp Zn.", "Our list of phases has no other structure of this formula, so none was compared."], "caution": "Some of these results are doubtful; see the notes after them.", "values": {"formation_energy_eV_per_atom": -0.175, "energy_above_hull_meV_per_atom": 92, "cohesive_energy_eV_per_atom": 2.07, "band_gap_eV": 0.0, "states_at_fermi_level_per_eV_per_atom": 0.53, "unenhanced_sommerfeld_coefficient_mJ_per_K2_per_mol_of_atoms": 1.24, "density_g_per_cm3": 6.32, "volume_Å3_per_atom": 23.63, "magnetic_order": "none", "dimensions_of_bonding": 3, "is_polar": false, "nearest_neighbours_Å": {"Zn–Zn": 2.53, "Ag–Zn": 2.6, "Ba–Ag": 3.31, "Ba–Zn": 3.43}, "neighbours": {"Ba1": "12 Zn (4 at 3.51 and 8 at 4.12 Å), 4 Ag at 3.55 Å and 4 Ba (2 at 3.98 and 2 at 4.51 Å)", "Ba2": "4 Ag (2 at 3.31 and 2 at 3.84 Å), 10 Zn (2 at 3.43 and 8 at 3.52 Å) and 1 Ba at 3.98 Å", "Ag1": "4 Zn at 2.80 Å and 4 Ba at 3.31 Å", "Ag2": "6 Zn (2 at 2.60 and 4 at 2.66 Å), 4 Ba (2 at 3.55 and 2 at 3.84 Å) and 2 Ag at 3.74 Å", "Zn1": "4 Zn (1 at 2.53, 1 at 2.64 and 2 at 2.74 Å), 3 Ag (2 at 2.66 and 1 at 2.80 Å) and 3 Ba (1 at 3.51 and 2 at 3.52 Å)", "Zn2": "5 Zn (1 at 2.53, 2 at 2.74 and 2 at 2.83 Å), 1 Ag at 2.60 Å and 5 Ba (1 at 3.43, 2 at 3.52 and 2 at 4.12 Å)"}, "lowest_mixture_of_other_formulas": [{"formula": "BaZn5", "space_group": "Cmcm", "share_of_atoms": 0.616, "formation_energy_eV_per_atom": -0.26, "structure_is_from": "the Materials Project"}, {"formula": "BaAg2", "space_group": "P6/mmm", "share_of_atoms": 0.321, "formation_energy_eV_per_atom": -0.291, "structure_is_from": "the Materials Project"}, {"formula": "BaZn13", "space_group": "Fm-3c", "share_of_atoms": 0.062, "formation_energy_eV_per_atom": -0.216, "structure_is_from": "the Materials Project"}], "energy_above_that_mixture_meV_per_atom": 92}, "structure": {"cell": {"a": 4.51, "b": 11.455, "c": 12.804}, "sites": [["Ba", "2a", 0, 0, 0], ["Ba", "4i", 0, 0, 0.3111], ["Ag", "2d", 0.5, 0, 0.5], ["Ag", "4h", 0, 0.2606, 0.5], ["Zn", "8l", 0, 0.2844, 0.1031], ["Zn", "8l", 0, 0.299, 0.3001]], "relaxed_in": "r²SCAN", "before_relaxation": {"source": "a calculated one from the Alexandria database", "space_group": "Immm", "cell": {"a": 4.622, "b": 10.011, "c": 14.059}, "sites": [["Ba", "2a", 0, 0, 0], ["Ba", "4i", 0, 0, 0.3007], ["Ag", "2d", 0.5, 0, 0.5], ["Ag", "4h", 0, 0.2116, 0.5], ["Zn", "8l", 0, 0.2854, 0.126], ["Zn", "8l", 0, 0.3472, 0.3302]]}}, "notes_on_the_results": {"notes": ["DFT reaches this structure both by itself and after a learned potential has taken the relaxation's first steps. No distortion of lower symmetry was looked for, except any that an order of spins or orbitals brings, so the crystal may be unstable against one.", "The crystal's relaxation moved far from the starting structure.", "The BaAg₂ in the mixture lies 7 meV per atom below a measured form, which is in space group Imma (COD 2009180).", "No lower state came from starting with parallel spins."]}, "run_times": {"relaxation_and_ground_state": ["The learned potential PET-MAD, first guess at the structure, which DFT may not use (14 atoms): 15 s on 4 vCPUs (Intel Xeon).", "r²SCAN single point, 5 runs (14 atoms): from 15 s (96 k-points, light settings) to 40 s (96 k-points, spin-polarised, light settings) on 4 vCPUs (Intel Xeon), summing to 2.2 min.", "r²SCAN single point (14 atoms, 288 k-points): 16 s on 16 vCPUs (Intel Xeon).", "r²SCAN relaxation, 4 runs (14 atoms): from 8 s (48 k-points, 3 steps) to 23 s (288 k-points, 5 steps) on 16 vCPUs, summing to 71 s.", "r²SCAN single point with band energies (14 atoms, 135 k-points, bands at 114 k-points): 22 s on 16 vCPUs (Intel Xeon).", "Together these used 39 vCPU-minutes."]}}